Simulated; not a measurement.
{"formula": "EuOsIrSi2", "space_group": "I-4m2", "property": "plasma frequency and Fermi velocity", "method": {"name": "r²SCAN", "program": "The DFT code and BoltzTraP2 26.3.1", "known_error": "In our tests on 28 metals, its plasma frequencies missed the measured ones by 13% in the median and were mostly too high, most of all in the magnets Fe and FeSn, at 1.7 and 2.6 times the measured."}, "notes": ["BoltzTraP2 interpolated the bands from 264 irreducible k-points. The sums over the Fermi surface are at 300 K, without spin–orbit coupling. The plasma frequency is Drude's, unscreened. All electrons are taken to have one mean free path λ, which isn't calculated. Correlations that make electrons heavier are left out.", "These are the figures of the magnetic order that is given, and can change much with that order.", "The remaining notes are on the crystal's structure and ground state.", "r²SCAN puts Eu's filled 4f levels too high, which narrows the gap of a compound of divalent Eu or closes it, and its volume can be 5% too small. It also binds trivalent Eu too weakly, by about 0.6 eV for each Eu atom beyond its usual error, in our test against measurement.", "r²SCAN can choose the wrong magnetic order in a metal."], "structure": {"cell": {"a": 4.158, "c": 9.99}, "sites": [["Eu", "2a", 0, 0, 0], ["Os", "2c", 0, 0.5, 0.25], ["Ir", "2d", 0, 0.5, 0.75], ["Si", "4e", 0, 0, 0.3677]], "relaxed_in": "r²SCAN", "starting_structure": "a guess, made by putting other elements into another crystal's structure, and relaxing or resizing it with learned potentials"}, "values": {"plasma_frequency_eV": 3.77, "rms_fermi_velocity_1e5_m_per_s": 3.87, "resistivity_times_mean_free_path_1e-16_ohm_m2": 14.8, "lowest_plasma_frequency_eV": 3.33, "highest_plasma_frequency_eV": 4.51, "resistivity_times_mean_free_path_along_best_axis_1e-16_ohm_m2": 10.6, "resistivity_times_mean_free_path_along_worst_axis_1e-16_ohm_m2": 18.4, "spin_polarisation_of_current_percent": -18}, "ground_state": {"method": "r²SCAN", "program": "dft", "energy_above_hull_meV_per_atom": 0, "magnetic_order": "ferromagnetic"}, "notes_on_the_results": {"notes": ["The plasma frequency is 3.33 eV in the ab plane and 4.51 along c, with a root mean square of 3.77.", "The resistivity times λ is 18.4 × 10⁻¹⁶ Ω m² in the ab plane and 10.6 along c, with a harmonic mean of 14.8.", "The mean plasma frequency is 2.42 eV for the majority spin and 2.89 eV for the minority spin, which add in squares. In these sums the two spins have 0.44 and 0.19 states per eV and atom, with root-mean-square velocities of 2.96 and 5.44 × 10⁵ m/s. With one relaxation time, the current's spin polarisation is 18%, in favour of the minority spin."]}, "run_times": {"this_property": ["r²SCAN single point with band energies (5 atoms, 1,152 k-points, bands at 89 k-points, spin-polarised): 29 s on 4 vCPUs (Intel Xeon).", "r²SCAN single point with band energies, 2 runs (5 atoms, 1,152 k-points, spin-polarised): 22 s (bands at 320 k-points) and 25 s (bands at 264 k-points) on 16 vCPUs (Intel Xeon).", "BoltzTraP2, band interpolation and Boltzmann transport, 2 runs (5 atoms, 14 bands): 13 s (264 irreducible k-points) and 15 s (89 irreducible k-points) on 4 vCPUs (AMD EPYC).", "Together these used 16 vCPU-minutes."]}}